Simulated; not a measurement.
{"formula": "PdSbSe", "space_group": "P2_13", "property": "relaxed structure and formation energy", "method": {"name": "r²SCAN", "program": "dft", "known_error": "On compounds other than oxides and halides in our tests, it missed measured formation enthalpies by 0.06 eV per atom and volumes by 1.6% on average. Its competing phases and elements may have used one too. Put on one zero, their energies agreed within 0.13 meV per atom in nine of ten, but about one magnetic run in fifty ended in another state."}, "notes": ["A learned potential took the relaxation's first steps, and DFT finished it. No distortion of lower symmetry was looked for, except any that an order of spins or orbitals brings, so the crystal may be unstable against one.", "The values with spin–orbit coupling rest on a further run, with no atom moved. All the others leave it out.", "The hull is built from a list of measured and predicted phases of these elements, in the same method. Most of those were relaxed by a learned potential and then loosely by DFT, which in a few left the potential's cell as it was.", "In our tests the cohesive energies of 22 transition metals missed by 0.4 eV per atom on average, and a compound carries its elements' errors in proportion.", "The states at the Fermi level are averaged over about 0.1 eV.", "The formation energy is relative to fcc Pd (ferromagnetic in r²SCAN, unlike the real metal; the moments lower that metal by about 10 meV per Pd atom), rhombohedral Sb and trigonal Se."], "values": {"formation_energy_eV_per_atom": -0.442, "energy_above_hull_meV_per_atom": 0, "cohesive_energy_eV_per_atom": 3.5, "band_gap_eV": 0.0, "states_at_fermi_level_per_eV_per_atom": 0.42, "unenhanced_sommerfeld_coefficient_mJ_per_K2_per_mol_of_atoms": 0.99, "density_g_per_cm3": 7.82, "volume_Å3_per_atom": 21.73, "magnetic_order": "none", "formation_energy_with_spin_orbit_eV_per_atom": -0.437, "band_gap_with_spin_orbit_eV": 0.0, "states_at_fermi_level_with_spin_orbit_per_eV_per_atom": 0.42, "dimensions_of_bonding": 3, "is_polar": false, "nearest_neighbours_Å": {"Sb–Se": 2.65, "Pd–Se": 2.66}, "neighbours": {"Pd": "3 Se at 2.66 Å and 3 Sb at 2.66 Å", "Sb": "1 Se at 2.65 Å and 3 Pd at 2.66 Å [6 more Se at 3.58 to 3.63 Å]", "Se": "1 Sb at 2.65 Å and 3 Pd at 2.66 Å"}, "shortest_distances_of_other_pairs_Å": {"Sb–Sb": 3.91}, "lowest_mixture_of_other_formulas": [{"formula": "PdSb", "space_group": "P6_3/mmc", "share_of_atoms": 0.4, "formation_energy_eV_per_atom": -0.429, "structure_is_from": "the Materials Project"}, {"formula": "Sb2Se3", "space_group": "Pnma", "share_of_atoms": 0.333, "formation_energy_eV_per_atom": -0.287, "structure_is_from": "the Materials Project"}, {"formula": "PdSe", "space_group": "P4_2/m", "share_of_atoms": 0.267, "formation_energy_eV_per_atom": -0.389, "structure_is_from": "the Materials Project"}], "energy_above_that_mixture_meV_per_atom": -71}, "measured": ["Measured at an unlisted temperature: a = 6.324 Å (Foecker and Jeitschko, Journal of Solid State Chemistry, 2001; COD 9012264). The relaxed volume is 3.1% larger. In the measured cell, the relaxed fractional coordinates put every atom within 0.03 Å of its measured place.", "The measured hardness is 4.56 GPa, a Vickers hardness, under 0.98 N, by indentation, on synthetic grains (Paar et al., The Canadian Mineralogist, 2005).", "Measured on PdSbSe (phase not stated): band gap 0 eV (a metal, no gap).", "Measured: density 8.09 g/cm³ (milotaite, calculated from X-ray cell).", "Measured: volume 21.02 Å³/atom (diffraction).", "Measured: volume 21.08 Å³/atom (diffraction)."], "structure": {"cell": {"a": 6.389}, "sites": [["Pd", "4a", 0.2515, 0.2515, 0.2515], ["Sb", "4a", 0.6283, 0.6283, 0.6283], ["Se", "4a", 0.8675, 0.8675, 0.8675]], "relaxed_in": "r²SCAN", "before_relaxation": {"source": "a measured one from the Crystallography Open Database", "space_group": "P2_13", "cell": {"a": 6.324}, "sites": [["Pd", "4a", 0.2538, 0.2538, 0.2538], ["Sb", "4a", 0.6266, 0.6266, 0.6266], ["Se", "4a", 0.868, 0.868, 0.868]]}}, "notes_on_the_results": {"notes": ["Through its 3 Se, Pd shares corners with 6 Pd (Pd–Se–Pd 116°). That count leaves out Sb.", "Learned potentials relaxed some other structures of this formula and put them higher, and DFT didn't calculate them. The nearest is in space group Pbcn, and is estimated to lie about 125 meV per atom higher.", "The relaxed crystal is itself among the listed phases, one from the Materials Project, and the Materials Project or the COD lists a sample in its space group.", "No lower state came from starting with parallel spins."]}, "run_times": {"relaxation_and_ground_state": ["r²SCAN single point, 5 runs (12 atoms): from 10 s (128 k-points, light settings) to 32 s (432 k-points) on 4 vCPUs (AMD EPYC), summing to 95 s.", "r²SCAN relaxation (12 atoms, 128 k-points, 5 steps): 26 s on 4 vCPUs (AMD EPYC).", "r²SCAN single point with band energies (12 atoms, 250 k-points, bands at 60 k-points): 12 s on 16 vCPUs (AMD EPYC).", "r²SCAN single point with density of states (12 atoms, 5×5×5 k-mesh, 10×10×10 k-mesh for the density of states): 10 s on 16 vCPUs (AMD EPYC).", "r²SCAN+SOC single point with density of states (12 atoms, 5×5×5 k-mesh, 10×10×10 k-mesh for the density of states): 26 s on 16 vCPUs (AMD EPYC).", "Together these used 21 vCPU-minutes."]}}